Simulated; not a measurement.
{"material": "amorphous Sb₂₈Ge₈Te₆₄", "family": "selector and phase-change alloys", "design": {"base": "Te", "second": "Sb", "second_percent": 28, "third": "Ge", "third_percent": 8, "fourth": null, "fourth_percent": 0}, "nominal_atomic_percent": {"Ge": 8.0, "Sb": 28.0, "Te": 64.0}, "method": "A learned potential (a NEP) cooled 6 melts of about 100 atoms (starting temperature 1200 K) at 0.7 to 2.1 K/ps, under 0.3 GPa, and another, PET-MAD, annealed them. r²SCAN+rVV10 then relaxed each glass's atoms and volume at 0 K. The melts were cooled under a load, which was chosen to bring six trial glasses near their measured densities. So fast a quench leaves more disorder than a real glass has, and the composition may really crystallise or unmix. The cells were relaxed in r²SCAN+rVV10 at one k-point, without spin, first by VASP and then more tightly by our DFT code, which moved a cell's atoms by up to 1.04 Å. The density, the neighbours, the spectrum and HSE06's levels are our DFT code's, of the cells as it left them. The moduli, the formation energy and any dielectric constant are VASP's, of the cells as VASP had left them. A cell counts as relaxed if no force is over 0.15 eV/Å. A learned potential proposes how the ions follow a strain or a field, and directions in which it slides are pinned. That can leave one cell's modulus a fifth too high. The moduli are Voigt's averages, an upper bound. Neighbours are counted within 0.4 Å of the sum of their covalent radii but not across four-membered rings, and their means are over the atoms. The mean bond length averages each kind of bond's median. The formation energy is from the elements' crystals and molecules, whose runs had their own cutoff and k-meshes, with no correction. The electrons' responses are plain r²SCAN's. The spectrum is our DFT code's, of independent electrons on a 2×2×2 mesh, with the empty bands raised by HSE06's shift. Tauc's line is fitted where α is 100,000 to 400,000 per cm. The index is at 1550 nm, from that spectrum alone. The index leaves out the defects' absorption, below the Tauc gap or under 0.25 eV in r²SCAN. From that cut up to the foot of the range of Tauc's fit, or to 0.2 eV above the cut if that is higher, ε₂ is capped by a curve of Tauc's form, (1 − cut/E)², which is scaled to meet the spectrum there, so that ε₂ falls to zero with no step. That shape is a choice. The index's standard error holds the cut and the cap still. A nearly gapless cell's index can be a fifth from the others'. In plain r²SCAN the mean gap of the cells is 0.52 eV at Γ, but 0.37 eV on the spectrum's mesh, so a gap at Γ can overstate a cell's band gap.", "check_against_measurements": {"summary": "Against measurements on chalcogenide films and glasses, this method's mean error, and its root-mean-square error in a change, were: density 3% low and 4% (32 cases, and 1 with no value); Young's modulus 14% low and 20% (32 cases); index 7% high and 11% (18 cases); dielectric constant κ 4% high and 24% (8 cases, and 2 with no value); Tauc gap 22% low and 29% (27 cases). Over amorphous materials of all sorts, they were 1% high and 2% for 50 bond lengths, and 1% high and 13% for 53 coordination numbers. Between like materials the Tauc gap did no better than predicting no change. There were too few cases to judge dielectric constant κ. No formation energy or thermal conductivity was compared. The check didn't have the cap on the spectrum, or our DFT code's relaxation, spectra and levels, so the errors with those are untested.", "properties": {"density": {"bar": "met", "least_change_taken_as_resolved": "10%"}, "Young's modulus": {"bar": "missed, with an error in a change of 20%, against a bar of 13% and 44% for predicting no change", "least_change_taken_as_resolved": "22%"}, "refractive index": {"bar": "missed, with an error in a change of 11%, against a bar of 3.5% and 22% for predicting no change", "least_change_taken_as_resolved": "13%"}, "mean bond length": {"bar": "missed, with an error in a change of 2.7% among films, against a bar of 2% and 22% for predicting no change", "least_change_taken_as_resolved": "4%"}, "mean coordination number": {"bar": "missed, with an error in a change of 13% (15% among films), against a bar of 10% and 69% for predicting no change", "least_change_taken_as_resolved": "17%"}}, "failed": {"Tauc gap, between like materials": "an error in a change of 29%, against a bar of 9% and 24% for predicting no change"}}, "caution": "Some of these results are doubtful; see the notes after them.", "density_g_per_cm3": {"mean": 5.772, "standard_error": 0.013, "cells": 5}, "youngs_modulus_gpa": null, "refractive_index": {"mean": 4.759, "standard_error": 0.054, "cells": 5}, "tauc_gap_ev": {"mean": 0.728, "standard_error": 0.028, "cells": 5}, "mean_coordination": {"mean": 2.644, "standard_error": 0.023, "cells": 5}, "mean_bond_length_angstrom": {"mean": 2.841, "standard_error": 0.005, "cells": 5}, "formation_energy_ev_per_atom": {"mean": 0.014, "standard_error": 0.004, "cells": 5}, "reuss_lower_bound_on_youngs_modulus_gpa": null, "neighbours": {"Ge": {"Ge": {"number": 0.1, "median_distance_angstrom": 2.506}, "Sb": {"number": 0.05, "median_distance_angstrom": 2.724}, "Te": {"number": 3.375, "median_distance_angstrom": 2.664}}, "Sb": {"Sb": {"number": 0.071, "median_distance_angstrom": 2.957}, "Te": {"number": 3.214, "median_distance_angstrom": 2.897}}, "Te": {"Ge": {"number": 0.422, "median_distance_angstrom": 2.664}, "Sb": {"number": 1.406, "median_distance_angstrom": 2.897}, "Te": {"number": 0.419, "median_distance_angstrom": 2.827}}}, "spectrum": {"note": "Near and below the gap it includes the defect states that so fast a quench leaves. There one cell's transition can dominate, and so coarse a mesh can exaggerate it.", "photon_energy_ev": [0.2, 0.7, 1.2, 1.7, 2.2, 2.7, 3.2, 3.7], "epsilon_2": [0.0, 2.012, 8.781, 17.585, 22.418, 22.099, 18.518, 14.264]}, "each_cells_hse06_gap_between_levels_at_gamma_ev": [0.799, 0.399, 0.768, 0.852, 0.904], "hse06_shift_of_the_spectrum_ev": 0.272, "each_cells_refractive_index": [4.769, 4.915, 4.632, 4.826, 4.644], "notes_on_the_results": {"why_null": "Values of youngs_modulus_gpa and reuss_lower_bound_on_youngs_modulus_gpa that aren't known to be sound are left out.", "remarks": ["3 of the 6 melts showed Bragg peaks at first, and ended amorphous only when cooled again, faster.", "1 of the 6 melts ended with crystallites or stacked layers, and is left out.", "Cell 1 gave no response to a field. As VASP had left it, its Born charges missed their sum rule by over 0.1 e an atom, as a stalled run's can, and it is left out.", "Cell 2 gave no response to a field. As VASP had left it, its gap in r²SCAN is under 0.25 eV, which is too narrow for a finite field.", "HSE06's highest filled and lowest empty levels at Γ may be a defect's.", "HSE06's shift is how much further apart it puts the six levels on each side of the gap, on average, than r²SCAN does.", "Tauc's line is fitted to the cells' mean r²SCAN spectrum of independent electrons, raised by HSE06's shift, where α is 100,000 to 400,000 cm⁻¹.", "The cells that have a spectrum have a mean density of 5.772 g/cm³.", "These cells' mean spectrum absorbs at the index's wavelength (α is about 20,000 cm⁻¹, before any cap), so that figure is the real part.", "The index depends on the place and the shape of its cut. With a linear ramp from 0.2 eV below the cut to 0.2 eV above it, in place of the cap, it would be 4.810."]}, "run_times": ["melt and quench on a learned NEP in LAMMPS, and an anneal on PET-MAD-S 1.6, 6 runs (100 atoms): 879 to 1,218 s each on 4 vCPUs (AMD EPYC).", "r²SCAN+rVV10 relaxation in our DFT code, 5 runs (100 atoms): 134 to 340 s each on 8 vCPUs (AMD EPYC, Intel Xeon).", "r²SCAN optical spectrum and HSE06 levels in our DFT code, 5 runs (100 atoms): 132 to 189 s each on 16 vCPUs (AMD EPYC)."]}